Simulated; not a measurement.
{"formula": "SbKr3F11", "space_group": "P-1", "property": "Mössbauer parameters", "of": {"nucleus": "121Sb"}, "method": {"name": "r²SCAN+rVV10", "program": "dft", "known_error": "In our tests its isomer shifts missed 16 measured ones by 0.5 mm/s on average, and its quadrupole couplings missed 83 measured ones of various elements, three of them Sb's, by 10% in the median."}, "notes": ["The parameters are for atoms at rest. Velocities are for the γ ray of 37.13 keV. The coupling is eQVzz, for the ground level's tabulated quadrupole moment Q of −543 mb (Stone, IAEA, INDC(NDS)-0833, 2021).", "The isomer shift is against InSb, from the density at the nucleus by a straight line that is fitted to the measured shifts of 16 sites. In our tests that line put InSb itself at +0.47 mm/s, and not at zero. How well it ranks similar crystals hasn't been tested.", "Spin–orbit coupling is left out, which can move the gradients at and beside Sb. In our tests it moved some heavy elements' by next to nothing, and Bi's in Bi₂Se₃ by over half.", "The remaining notes are on the crystal's structure and ground state.", "In a crystal of molecules, the gap in r²SCAN+rVV10 was typically 35 to 45% narrower than by G₀W₀ in our tests."], "values": {"sites": {"Sb": {"isomer_shift_mm_per_s": 9.94, "quadrupole_coupling_mm_per_s": 0.63, "Vzz_1e21_V_per_m2": -1.45, "asymmetry": 0.46, "Vzz_axis": "at 43° to its shortest bond (to F)"}}}, "structure": {"cell": {"a": 7.833, "b": 8.415, "c": 8.841, "alpha": 68.96, "beta": 64.07, "gamma": 83.02}, "sites": [["Sb", "2i", 0.2115, 0.3235, 0.2155], ["Kr", "2i", 0.1912, 0.3264, 0.7261], ["Kr", "2i", 0.2728, 0.8375, 0.2227], ["Kr", "2i", 0.3048, 0.8533, 0.712], ["F", "2i", 0.0142, 0.1969, 0.6888], ["F", "2i", 0.0474, 0.681, 0.6212], ["F", "2i", 0.1355, 0.2008, 0.1104], ["F", "2i", 0.1709, 0.532, 0.0604], ["F", "2i", 0.1728, 0.9224, 0.9152], ["F", "2i", 0.2452, 0.1141, 0.376], ["F", "2i", 0.2802, 0.444, 0.3265], ["F", "2i", 0.3633, 0.4399, 0.7397], ["F", "2i", 0.4408, 0.791, 0.5047], ["F", "2i", 0.4667, 0.3199, 0.0532], ["F", "2i", 0.4787, 0.1091, 0.8508]], "relaxed_in": "r²SCAN+rVV10", "starting_structure": "a measured one from the Crystallography Open Database"}, "ground_state": {"method": "r²SCAN+rVV10", "program": "dft", "energy_above_hull_meV_per_atom": 0, "magnetic_order": "none"}, "notes_on_the_results": {"notes": ["By Löwdin's projections, Sb's valence shell holds 0.87 s and 1.47 p electrons, of which the p orbital along the axis of Vzz holds 0.49 electrons, and the two across it 0.49 each on average. These counts move charge from anions to cations, so they compare only between sites with like neighbours, and to about 0.03 electron. In our tests an imbalance of under 0.2 electron followed the gradient poorly. In a few test crystals an s electron was worth about −19 mm/s of shift, and a p electron +1.", "The remaining notes are on the crystal's structure and ground state.", "Its volume ends 5% smaller than in the measured structure from which it began. The calculation leaves out thermal and zero-point expansion."]}, "run_times": {"this_property": ["r²SCAN+rVV10 single point with electric field gradients (30 atoms, 100 k-points): 31 s on 16 vCPUs (AMD EPYC).", "r²SCAN+rVV10 single point (30 atoms, 100 k-points): 43 s on 16 vCPUs (AMD EPYC).", "Together these used 20 vCPU-minutes."]}}